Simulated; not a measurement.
{"formula": "CsMgH3", "space_group": "R-3m", "property": "surface energy and band edges", "of": {"face": "(1 0 -1 1)", "terminations": ["CsH, with Cs at 1.12 Å beneath it as cut", "Cs, with H at 0.39 Å beneath it as cut"]}, "method": {"name": "r²SCAN on a slab, with HSE06 for the band edges that are marked so", "program": "dft", "known_error": "In our tests on ten faces, ionisation energies were on average 0.4 eV off in HSE06 and 0.8 in r²SCAN, and up to 1.1 and 1.7 too low (MgO), and seven faces' affinities 0.3 and 0.4 eV off on average, and up to 0.9 and 1.2; the surface energy is untested."}, "notes": ["The cut breaks 25.2 Cs–H (3.12 to 3.22 Å) and 2.1 Mg–H (2.07 Å) bonds per nm², for the two new faces together.", "The slab's two sides differ, so its energy and stress are their means, and any pair of numbers is in the order of the terminations.", "The slab is bare and stoichiometric. A learned potential (PET-OMat) chose its cut and starting positions, from which r²SCAN relaxed it, with its middle held. A reconstruction may have been missed.", "The remaining notes are on the crystal's structure and ground state.", "The measured crystal that matches it was made under high pressure, and may be only metastable at normal pressure.", "The gap in r²SCAN is typically 20 to 30% too narrow, by our tests."], "structure": {"cell": {"a": 6.232, "c": 22.249}, "sites": [["Cs", "3a", 0, 0, 0], ["Cs", "6c", 0, 0, 0.2132], ["Mg", "3b", 0, 0, 0.5], ["Mg", "6c", 0, 0, 0.3791], ["H", "9e", 0.5, 0, 0], ["H", "18h", 0.1362, 0.8638, 0.5591]], "relaxed_in": "r²SCAN", "starting_structure": "a measured one, of the deuterated compound, from the Crystallography Open Database", "slab": {"atoms": 45, "thickness_A": 15.7, "surface_cell": {"a": 6.23, "b": 8.24, "gamma": 112.2}}}, "values": {"mean_surface_energy_J_per_m2": 0.27, "ionisation_energy_eV": [3.45, 4.16], "electron_affinity_eV": [0.17, 0.88], "ionisation_energy_hse06_eV": [3.84, 4.54], "electron_affinity_hse06_eV": [0.16, 0.87], "mean_tensile_surface_stress_averaged_over_directions_N_per_m": 0.1, "outer_atoms_move_out_from_slab_middle_A": [{"Cs": -0.1, "H": -0.29}, {"Cs": 0.07}]}, "ground_state": {"method": "r²SCAN", "program": "dft", "energy_above_hull_meV_per_atom": 0, "magnetic_order": "none"}, "notes_on_the_results": {"notes": ["Another cut of this face gives 0.27 J/m²."]}, "run_times": {"this_property": ["The learned potential PET-OMat, first guess at the structure, which DFT may not use (15 atoms): 8 s on 4 vCPUs (AMD EPYC).", "The learned potential PET-OMat, screening and relaxations of candidate slabs, 3 runs (at most 128 atoms): from 1.7 min (1 face) to 6.1 min (13 faces) on 16 vCPUs, summing to 9.6 min.", "r²SCAN single point, 8 runs (cell with vacuum): from 9 s (45 atoms, 8 k-points) to 44 s (75 atoms, 12 k-points) on 16 vCPUs, summing to 3.2 min.", "r²SCAN single point, 9 runs: from 6 s (15 atoms, 56 k-points) to 74 s (60 atoms, 8 k-points, cell with vacuum) on 4 vCPUs, summing to 4.3 min.", "r²SCAN relaxation in a fixed cell, 2 runs (cell with vacuum, 4 steps): 56 s (30 atoms, 9 k-points) and 2.4 min (60 atoms, 6 k-points) on 4 vCPUs (Intel Xeon).", "r²SCAN relaxation in a fixed cell, 6 runs (cell with vacuum): from 13 s (45 atoms, 6 k-points, 4 steps) to 62 s (75 atoms, 6 k-points, 4 steps) on 16 vCPUs, summing to 3.2 min.", "r²SCAN single point with band energies, 4 runs (cell with vacuum): from 45 s (45 atoms, 16 k-points, bands at 13 k-points) to 99 s (75 atoms, 12 k-points, bands at 16 k-points) on 16 vCPUs (Intel Xeon), summing to 4.8 min.", "r²SCAN single point with band energies, 2 runs (15 atoms, bands at 1 k-point): 7 s (25 k-points) and 7 s (36 k-points) on 4 vCPUs (Intel Xeon).", "HSE06 single point with band energies (15 atoms, 25 k-points, bands at 2 k-points): 11 s on 16 vCPUs (AMD EPYC).", "HSE06 single point, 4 runs (cell with vacuum): from 21 s (45 atoms, 4 k-points) to 33 s (60 atoms, 2 k-points) on 16 vCPUs, summing to 1.7 min.", "Together these used 6.6 vCPU-hours.", "These runs were for 4 cuts of its faces together."]}}